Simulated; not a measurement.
{"formula": "Rb2ZnH4", "space_group": "Pnma", "property": "point defect", "of": {"defect": "H vacancy", "site": ["H", "4c", 0.459, 0.25, 0.5937]}, "method": {"name": "DD-RSH-CAM supercell at one k-point, with the atoms held where r²SCAN left them after a search in PBEsol, and corrected for its size", "program": "VASP 6.6.1, with our DFT code for the band gap and the permittivities, and pydefect 0.10.1 for the correction", "known_error": "Seven anion vacancies' levels were 0.2 eV from measured ones on average."}, "notes": ["The remaining notes are on the crystal's structure and ground state.", "The gap in r²SCAN is typically 20 to 30% too narrow, by our tests."], "caution": "Some of these results are doubtful; see the notes after them.", "structure": {"cell": {"a": 8.142, "b": 5.997, "c": 10.55}, "sites": [["Rb", "4c", 0.0172, 0.25, 0.185], ["Rb", "4c", 0.3407, 0.25, 0.9045], ["Zn", "4c", 0.2578, 0.25, 0.5825], ["H", "4c", 0.1949, 0.25, 0.4337], ["H", "4c", 0.459, 0.25, 0.5937], ["H", "8d", 0.1835, 0.0261, 0.652]], "relaxed_in": "r²SCAN", "starting_structure": "a calculated one from the Materials Project"}, "values": {"host_band_gap_eV": 6.87, "stable_charges": [1, 0, -1], "transition_levels": [{"charges": "+1/0", "above_valence_band_eV": 4.17, "below_conduction_band_eV": 2.7}, {"charges": "0/-1", "above_valence_band_eV": 5.27, "below_conduction_band_eV": 1.6}]}, "ground_state": {"method": "r²SCAN", "program": "our DFT code", "energy_above_hull_meV_per_atom": 0, "magnetic_order": "none"}, "notes_on_the_results": {"notes": ["Charges from +1 to −1 were calculated, in a supercell of 56 atoms whose images lie 10.1 Å apart. There, at one mean-value k-point, away from Γ, VASP relaxed seven defect structures with PBEsol, and then, with r²SCAN, the best at each charge that the defect held. A relaxation stops, often at its first step in the second functional, once it is predicted to gain under 4 meV more in the first or 8 meV in the second, and that gain is counted. One that runs out of steps may have up to 50 meV left. The size correction (after Kumagai and Oba) uses a static permittivity of 6.5 to 7.2 by axis. Of three sites it is on the one that is lowest at a charge of +1, by 0.02 and 0.07 eV in PBEsol. Its other charges were started only there, and on another site its levels may differ.", "VASP then ran DD-RSH-CAM on three of the defect's structures and on the perfect cell, with the atoms held. Those are the states that were stable in r²SCAN or might become so, and the hybrid hasn't tested any other charge. The valence-band top is the perfect cell's highest level, moved by r²SCAN's step from its k-point to the true top, and the gap of 6.9 eV is DD-RSH-CAM's by our DFT code. DD-RSH-CAM's share of exact exchange falls from 100% at short range to 34% at long range, which is the inverse of the crystal's electronic permittivity, and is half way between at 0.4 Å.", "As the Fermi level rises through the gap, the defect's charge goes from +1 to 0, then −1. (+1/0) lies 4.17 eV above the valence-band top and 2.70 eV below the conduction-band bottom. (0/−1) lies 5.27 eV above the valence-band top and 1.60 eV below the conduction-band bottom.", "Counting from the valence-band top, the study from r²SCAN's energies, in HSE06's gap of 5.2 eV, has (+1/0) at 2.95 eV; (0/−1) at 4.16 eV. That puts (+1/0) 2.24 eV and (0/−1) 1.03 eV below HSE06's conduction-band bottom.", "At a charge of +1, its nearest Zn (at first 1.64 Å away) moves about 0.35 Å outwards. At a charge of 0, with one unpaired electron and 42% of the atoms' spin on one Zn, its nearest Zn (at first 1.64 Å away) moves about 0.05 Å outwards. At a charge of −1, its nearest Zn (at first 1.64 Å away) moves about 0.25 Å inwards."]}, "run_times": {"this_property": ["Our DFT code, r²SCAN DFPT permittivity and Born charges with their ground state (28 atoms, 24 k-points, further k-points of its own for the field's response): 19 s on 16 vCPUs (AMD EPYC).", "Our DFT code, RPA@r²SCAN dielectric matrix at one q-point with its ground state (28 atoms, 2 k-points, 2,149 empty bands, 100 eV screening cutoff): 1.7 min on 16 vCPUs (AMD EPYC).", "Our DFT code, DD-RSH-CAM single point (28 atoms, 18 k-points): 87 s on 16 vCPUs (AMD EPYC).", "Our DFT code, DD-RSH-CAM's screened stand-in single point with band energies (28 atoms, 18 k-points, bands at 4 k-points): 2.5 min on 16 vCPUs (AMD EPYC).", "Our DFT code, r²SCAN single point (28 atoms, 24 k-points): 13 s on 4 vCPUs (AMD EPYC).", "Our DFT code, HSE06 single point with band energies (28 atoms, 18 k-points, bands at 4 k-points): 2.6 min on 16 vCPUs (AMD EPYC).", "Our DFT code, r²SCAN single point with band energies (28 atoms, 54 k-points, bands at 4 k-points): 7 s on 16 vCPUs (AMD EPYC).", "Our DFT code, r²SCAN DFPT Γ-point phonons, permittivity and Born charges with their ground state (28 atoms, 24 k-points, further k-points of its own for the field's response): 58 s on 16 vCPUs (AMD EPYC).", "pydefect, finite-size charge corrections, 8 runs: 2 s each on 4 vCPUs (Intel Xeon), summing to 16 s.", "Its runs, timed or not, include those on the perfect crystal, and the semilocal search for the defect's structures."]}}